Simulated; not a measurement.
{"material": "amorphous Ho₂O₃ on InP", "family": "amorphous insulators on silicon, germanium and other cubic channels", "design": {"channel": "InP", "host": "Ho", "guest": null, "share": 0.4, "nitrogen": 0}, "what": "one periodic stack of amorphous Ho₂O₃ and InP(001), with two interfaces", "formula": "Ho54In48O93P40", "method": "A stack is periodic, with two abrupt interfaces on InP(001), and has no native oxide, interlayer, hydrogen or fixed charge. Both of the channel's faces end in In. The insulator has just enough extra anions to take the electrons of the faces' cut bonds. The insulator was melted and quenched between the faces by the learned potential PET-MAD, with every mass set to 25 u, under restraints that keep the channel whole, its back bonds free of anions, the anions apart and the film unpolarised. Then r²SCAN relaxed it for up to about eight steps at one k-point, with the channel's inner planes held, and lined up the two sides by the potentials at their atoms. The insulator's edges are medians over 6 cells of the glass alone, which PET-MAD quenched and r²SCAN relaxed. They are from PBE0 with 1/ε∞ of exact exchange, in one snapshot of PET-MAD's zero-point and 300 K vibrations. The channel's edges are HSE06's at r²SCAN's lattice, with the valence edge raised as spin–orbit coupling raises r²SCAN's. The code is our DFT code, but for the channel's lattice and spin–orbit shift and the glass's ε∞, which are VASP's.", "check_against_measurements": {"summary": "This method failed its check, against internal photoemission from one group on 12 channels and photoemission from seven groups on silicon. Between channels, a change in the insulator's conduction edge over the channel's valence edge was 0.68 eV off (root mean square), where 0.5 was allowed and predicting no change gives 0.70. A change of insulator was 0.69 eV off for electrons, against 0.64, and 0.87 for holes, against 0.92. Without silica, both were about twice as far off as predicting no change. Against internal photoemission, the conduction edges of insulators other than silica lay 0.5 eV too low on silicon, on average, and 0.5 eV too high on germanium. Barriers for holes were 0.7 eV too high on average, and Al₂O₃'s and HfO₂'s on silicon 0.9 to 2.3 eV too high. Nine of the alloy channels weren't compared, SiGe among them. The channel's gap, which the barrier for electrons subtracts, is unchecked, as are the density, the permittivity and the bonds.", "properties": {}}, "known_limit": "Where our DFT code holds a lanthanide's 4f shell in the core, it uses pslibrary's PAW files with an added f projector. That projector was set by agreement with VASP, so a repeat in VASP isn't wholly independent.", "caveats": ["The potential feels no long-range field, and it sets where the ions near the interface end up, and so the interface's dipole. Melting eight pairs again in r²SCAN moved their mean barriers by up to 0.7 eV, and the standard errors leave that out.", "A stack has a gap if r²SCAN gives it over 0.3 eV at its one k-point. The others are averaged in, and the mean is unsound if they are the majority.", "The learned potential treated Ho as Y. DFT has Ho with its 4f shell in the core, so the edges leave out any 4f levels.", "By our own rule, a cell is partly crystallised if its cations' strongest Bragg peak is over half a perfect crystal's. Glassy ones have 0.15 to 0.4 of it, and some lie between.", "The hybrid's gaps of these glasses can miss those of real films by about 2 eV either way. Silica's is 9.9 eV against a measured 8.9 (Afanas'ev and Stesmans, 2000)."], "this_stack": {"electron_barrier_ev": 1.706, "hole_barrier_ev": 2.209, "r2scan_gap_at_one_k_point_ev": 1.659}, "mean_of_all_stacks": {"electron_barrier_ev": 1.942, "hole_barrier_ev": 1.973, "percent_with_a_gap": 100.0}, "partly_crystallised": false, "strongest_bragg_peak_of_the_cations": 0.482, "mean_atom_of_the_channel_faces": {"bonds_to_insulator_anions": 2.438, "bonds_to_insulator_cations": 0.062, "bonds_along_the_face": 0.0, "share_with_under_four_bonds": 0.0}, "largest_force_left_ev_angstrom": 0.355, "quench_ps": 13.8, "structure_from_learned_potential": {"lattice_angstrom": [[11.81, 0.0, 0.0], [0.0, 11.81, 0.0], [0.0, 0.0, 31.74]], "sites_fractional": [["In", 0.0072, 0.0513, 0.4586], ["In", 0.2417, 0.2976, 0.4844], ["In", 0.9892, 0.5106, 0.466], ["In", 0.3078, 0.7877, 0.4752], ["In", 0.4924, 0.0219, 0.4524], ["In", 0.7282, 0.2662, 0.4798], ["In", 0.5017, 0.5045, 0.4659], ["In", 0.7313, 0.7384, 0.4727], ["P", 0.1249, 0.388, 0.4226], ["P", 0.3542, 0.1527, 0.4194], ["P", 0.1291, 0.8858, 0.4236], ["P", 0.3779, 0.6398, 0.4212], ["P", 0.6251, 0.3773, 0.4207], ["P", 0.8562, 0.1476, 0.4192], ["P", 0.6258, 0.8761, 0.4209], ["P", 0.8691, 0.6394, 0.4208], ["In", 0.0026, 0.2562, 0.3736], ["In", 0.2519, 0.0059, 0.373], ["In", 0.0067, 0.7606, 0.3738], ["In", 0.2516, 0.5059, 0.374], ["In", 0.4988, 0.2523, 0.3729], ["In", 0.7535, 0.0024, 0.3729], ["In", 0.5033, 0.7538, 0.3716], ["In", 0.7518, 0.5018, 0.3735], ["P", 0.125, 0.125, 0.3256], ["P", 0.375, 0.375, 0.3256], ["P", 0.125, 0.625, 0.3256], ["P", 0.375, 0.875, 0.3256], ["P", 0.625, 0.125, 0.3256], ["P", 0.875, 0.375, 0.3256], ["P", 0.625, 0.625, 0.3256], ["P", 0.875, 0.875, 0.3256], ["In", 0.0, 0.0, 0.2791], ["In", 0.25, 0.25, 0.2791], ["In", 0.0, 0.5, 0.2791], ["In", 0.25, 0.75, 0.2791], ["In", 0.5, 0.0, 0.2791], ["In", 0.75, 0.25, 0.2791], ["In", 0.5, 0.5, 0.2791], ["In", 0.75, 0.75, 0.2791], ["P", 0.125, 0.375, 0.2325], ["P", 0.375, 0.125, 0.2325], ["P", 0.125, 0.875, 0.2325], ["P", 0.375, 0.625, 0.2325], ["P", 0.625, 0.375, 0.2325], ["P", 0.875, 0.125, 0.2325], ["P", 0.625, 0.875, 0.2325], ["P", 0.875, 0.625, 0.2325], ["In", 0.0, 0.25, 0.186], ["In", 0.25, 0.0, 0.186], ["In", 0.0, 0.75, 0.186], ["In", 0.25, 0.5, 0.186], ["In", 0.5, 0.25, 0.186], ["In", 0.75, 0.0, 0.186], ["In", 0.5, 0.75, 0.186], ["In", 0.75, 0.5, 0.186], ["P", 0.125, 0.125, 0.1395], ["P", 0.375, 0.375, 0.1395], ["P", 0.125, 0.625, 0.1395], ["P", 0.375, 0.875, 0.1395], ["P", 0.625, 0.125, 0.1395], ["P", 0.875, 0.375, 0.1395], ["P", 0.625, 0.625, 0.1395], ["P", 0.875, 0.875, 0.1395], ["In", 0.0092, 0.9952, 0.0917], ["In", 0.2511, 0.2487, 0.0918], ["In", 0.9997, 0.4998, 0.094], ["In", 0.2535, 0.7489, 0.092], ["In", 0.5064, 0.9929, 0.0924], ["In", 0.7532, 0.2452, 0.0931], ["In", 0.5075, 0.4901, 0.0925], ["In", 0.7562, 0.7438, 0.0932], ["P", 0.1094, 0.3647, 0.0469], ["P", 0.3967, 0.132, 0.0465], ["P", 0.1308, 0.8687, 0.0422], ["P", 0.3929, 0.6264, 0.0463], ["P", 0.6265, 0.3592, 0.0434], ["P", 0.8847, 0.126, 0.047], ["P", 0.6281, 0.8571, 0.0435], ["P", 0.885, 0.6271, 0.0452], ["In", 0.9601, 0.2716, 0.991], ["In", 0.2768, 0.9995, 0.0056], ["In", 0.0048, 0.7419, 0.9896], ["In", 0.2411, 0.5065, 0.0153], ["In", 0.541, 0.2071, 0.9906], ["In", 0.7701, 0.9816, 0.0065], ["In", 0.5457, 0.7068, 0.9927], ["In", 0.7609, 0.4907, 0.0047], ["O", 0.3014, 0.3141, 0.8748], ["O", 0.8294, 0.4657, 0.6775], ["Ho", 0.4782, 0.926, 0.7846], ["Ho", 0.2515, 0.5442, 0.5369], ["Ho", 0.0302, 0.8149, 0.6645], ["O", 0.9478, 0.1993, 0.6003], ["O", 0.3498, 0.485, 0.5936], ["Ho", 0.9997, 0.5858, 0.5883], ["O", 0.4301, 0.2535, 0.6118], ["Ho", 0.0103, 0.7935, 0.5156], ["O", 0.7647, 0.6784, 0.8425], ["O", 0.522, 0.3033, 0.719], ["O", 0.6245, 0.6114, 0.5019], ["Ho", 0.7493, 0.4918, 0.5457], ["O", 0.9546, 0.655, 0.9335], ["O", 0.843, 0.3842, 0.9638], ["O", 0.326, 0.8833, 0.7475], ["O", 0.1646, 0.642, 0.9797], ["Ho", 0.4043, 0.8127, 0.6862], ["O", 0.3397, 0.646, 0.71], ["Ho", 0.5193, 0.8719, 0.8996], ["O", 0.6623, 0.0893, 0.9693], ["Ho", 0.4398, 0.2146, 0.7693], ["O", 0.8888, 0.9014, 0.7058], ["Ho", 0.8687, 0.802, 0.9005], ["Ho", 0.4035, 0.4381, 0.9135], ["O", 0.3056, 0.369, 0.7715], ["O", 0.8798, 0.4746, 0.7784], ["O", 0.8585, 0.2199, 0.6872], ["O", 0.5849, 0.0396, 0.8741], ["O", 0.2291, 0.8376, 0.6561], ["O", 0.3337, 0.8188, 0.8791], ["Ho", 0.6636, 0.7112, 0.7838], ["O", 0.3799, 0.915, 0.962], ["O", 0.5212, 0.5226, 0.87], ["O", 0.8956, 0.8919, 0.9696], ["O", 0.818, 0.9862, 0.5902], ["Ho", 0.9655, 0.347, 0.6472], ["O", 0.6097, 0.0897, 0.5782], ["Ho", 0.4482, 0.1663, 0.8693], ["Ho", 0.2371, 0.0393, 0.6529], ["Ho", 0.1538, 0.8316, 0.8547], ["O", 0.6281, 0.5595, 0.597], ["Ho", 0.2647, 0.8113, 0.5856], ["O", 0.7712, 0.4607, 0.8717], ["O", 0.9062, 0.1658, 0.9398], ["Ho", 0.9388, 0.8689, 0.7779], ["Ho", 0.7269, 0.0095, 0.5263], ["O", 0.1211, 0.1201, 0.8926], ["Ho", 0.4415, 0.4898, 0.7299], ["O", 0.6418, 0.285, 0.6422], ["O", 0.8114, 0.1994, 0.857], ["Ho", 0.5702, 0.9323, 0.6137], ["Ho", 0.2054, 0.244, 0.934], ["Ho", 0.5067, 0.4264, 0.6268], ["O", 0.6582, 0.0453, 0.6647], ["O", 0.3347, 0.4196, 0.6764], ["O", 0.0015, 0.6909, 0.7695], ["O", 0.896, 0.6801, 0.6393], ["O", 0.5993, 0.1209, 0.4911], ["Ho", 0.8098, 0.7964, 0.5888], ["O", 0.1753, 0.2189, 0.6475], ["O", 0.5804, 0.5051, 0.6839], ["Ho", 0.7031, 0.3463, 0.7032], ["O", 0.8974, 0.4258, 0.5842], ["O", 0.1214, 0.85, 0.9243], ["Ho", 0.2355, 0.5681, 0.6523], ["O", 0.1034, 0.1762, 0.4937], ["O", 0.3667, 0.4291, 0.498], ["Ho", 0.8968, 0.3445, 0.8962], ["O", 0.2735, 0.4166, 0.9606], ["Ho", 0.7184, 0.6205, 0.6633], ["Ho", 0.5013, 0.1612, 0.6697], ["Ho", 0.7068, 0.8971, 0.7079], ["O", 0.8544, 0.6507, 0.5481], ["Ho", 0.0345, 0.0154, 0.9406], ["Ho", 0.7216, 0.1095, 0.7971], ["Ho", 0.9643, 0.072, 0.7066], ["O", 0.5437, 0.2651, 0.8269], ["O", 0.4409, 0.781, 0.6135], ["O", 0.6354, 0.8418, 0.5564], ["Ho", 0.9287, 0.5966, 0.8273], ["O", 0.3209, 0.1964, 0.5335], ["O", 0.2368, 0.6962, 0.8109], ["Ho", 0.5057, 0.2148, 0.5451], ["O", 0.5502, 0.8151, 0.7337], ["Ho", 0.2126, 0.0287, 0.7639], ["Ho", 0.1873, 0.3883, 0.8282], ["Ho", 0.7562, 0.086, 0.9078], ["Ho", 0.938, 0.2992, 0.7633], ["O", 0.4599, 0.2518, 0.9339], ["Ho", 0.005, 0.02, 0.5862], ["O", 0.0979, 0.651, 0.6917], ["O", 0.0579, 0.352, 0.9367], ["O", 0.1591, 0.1127, 0.9789], ["O", 0.7455, 0.8998, 0.7807], ["O", 0.0412, 0.3933, 0.7157], ["Ho", 0.7595, 0.1533, 0.6185], ["O", 0.8293, 0.8566, 0.5056], ["O", 0.3666, 0.6919, 0.5304], ["O", 0.1912, 0.8365, 0.5215], ["O", 0.0026, 0.8245, 0.5862], ["O", 0.0965, 0.9687, 0.8149], ["O", 0.5696, 0.0731, 0.7593], ["Ho", 0.2868, 0.7655, 0.9435], ["O", 0.8989, 0.0889, 0.777], ["O", 0.364, 0.0764, 0.8115], ["Ho", 0.6637, 0.6108, 0.8979], ["O", 0.0993, 0.1635, 0.7386], ["O", 0.4696, 0.7009, 0.9331], ["Ho", 0.6626, 0.4099, 0.8176], ["O", 0.981, 0.7733, 0.8466], ["O", 0.684, 0.8034, 0.9143], ["O", 0.1093, 0.4499, 0.6269], ["O", 0.8986, 0.983, 0.8851], ["O", 0.5708, 0.5392, 0.7805], ["O", 0.7685, 0.6825, 0.7262], ["O", 0.0719, 0.6045, 0.5144], ["O", 0.3292, 0.1425, 0.7158], ["O", 0.5262, 0.7899, 0.8316], ["Ho", 0.3886, 0.6626, 0.8468], ["O", 0.4242, 0.9926, 0.6537], ["Ho", 0.2253, 0.034, 0.5178], ["Ho", 0.9709, 0.2888, 0.538], ["O", 0.6809, 0.8031, 0.6453], ["O", 0.0514, 0.0009, 0.6525], ["Ho", 0.1075, 0.5329, 0.9249], ["O", 0.1505, 0.3736, 0.5404], ["O", 0.0256, 0.9844, 0.519], ["O", 0.2109, 0.0052, 0.5852], ["O", 0.742, 0.2842, 0.7701], ["O", 0.6285, 0.3494, 0.5317], ["Ho", 0.5306, 0.6897, 0.5606], ["Ho", 0.9409, 0.5702, 0.7208], ["O", 0.095, 0.8994, 0.7337], ["O", 0.8214, 0.172, 0.5254], ["O", 0.0435, 0.4834, 0.8625], ["O", 0.8673, 0.4024, 0.496], ["Ho", 0.253, 0.3152, 0.5968], ["O", 0.3825, 0.941, 0.4945], ["O", 0.1799, 0.6516, 0.5928], ["Ho", 0.1891, 0.7347, 0.746], ["Ho", 0.2095, 0.2998, 0.7091], ["Ho", 0.9964, 0.1076, 0.842], ["O", 0.6479, 0.5787, 0.9676], ["O", 0.2748, 0.572, 0.8931], ["O", 0.0454, 0.2793, 0.8199]]}, "structure_after_r2scan": {"lattice_angstrom": [[11.81, 0.0, 0.0], [0.0, 11.81, 0.0], [0.0, 0.0, 31.74]], "sites_fractional": [["In", 0.9997, 0.0432, 0.4603], ["In", 0.2413, 0.2821, 0.4836], ["In", 0.9834, 0.4976, 0.4661], ["In", 0.3058, 0.7736, 0.475], ["In", 0.4903, 0.0096, 0.4526], ["In", 0.7267, 0.2478, 0.478], ["In", 0.4959, 0.4953, 0.4648], ["In", 0.7297, 0.7228, 0.4765], ["P", 0.1233, 0.3795, 0.4227], ["P", 0.3556, 0.1456, 0.4197], ["P", 0.1266, 0.8811, 0.4237], ["P", 0.3768, 0.633, 0.4202], ["P", 0.6238, 0.3702, 0.421], ["P", 0.8557, 0.1413, 0.4174], ["P", 0.6274, 0.8662, 0.4223], ["P", 0.867, 0.6328, 0.4217], ["In", 0.001, 0.2528, 0.3734], ["In", 0.2482, 0.0019, 0.3736], ["In", 0.004, 0.7572, 0.3746], ["In", 0.2474, 0.5015, 0.3743], ["In", 0.4968, 0.2493, 0.373], ["In", 0.7496, 0.9967, 0.3732], ["In", 0.5021, 0.7517, 0.3719], ["In", 0.7488, 0.4983, 0.374], ["P", 0.125, 0.125, 0.3256], ["P", 0.375, 0.375, 0.3256], ["P", 0.125, 0.625, 0.3256], ["P", 0.375, 0.875, 0.3256], ["P", 0.625, 0.125, 0.3256], ["P", 0.875, 0.375, 0.3256], ["P", 0.625, 0.625, 0.3256], ["P", 0.875, 0.875, 0.3256], ["In", 0.0, 0.0, 0.2791], ["In", 0.25, 0.25, 0.2791], ["In", 0.0, 0.5, 0.2791], ["In", 0.25, 0.75, 0.2791], ["In", 0.5, 0.0, 0.2791], ["In", 0.75, 0.25, 0.2791], ["In", 0.5, 0.5, 0.2791], ["In", 0.75, 0.75, 0.2791], ["P", 0.125, 0.375, 0.2325], ["P", 0.375, 0.125, 0.2325], ["P", 0.125, 0.875, 0.2325], ["P", 0.375, 0.625, 0.2325], ["P", 0.625, 0.375, 0.2325], ["P", 0.875, 0.125, 0.2325], ["P", 0.625, 0.875, 0.2325], ["P", 0.875, 0.625, 0.2325], ["In", 0.0, 0.25, 0.186], ["In", 0.25, 0.0, 0.186], ["In", 0.0, 0.75, 0.186], ["In", 0.25, 0.5, 0.186], ["In", 0.5, 0.25, 0.186], ["In", 0.75, 0.0, 0.186], ["In", 0.5, 0.75, 0.186], ["In", 0.75, 0.5, 0.186], ["P", 0.125, 0.125, 0.1395], ["P", 0.375, 0.375, 0.1395], ["P", 0.125, 0.625, 0.1395], ["P", 0.375, 0.875, 0.1395], ["P", 0.625, 0.125, 0.1395], ["P", 0.875, 0.375, 0.1395], ["P", 0.625, 0.625, 0.1395], ["P", 0.875, 0.875, 0.1395], ["In", 0.004, 0.9958, 0.0919], ["In", 0.2487, 0.2541, 0.092], ["In", 0.0021, 0.4985, 0.0927], ["In", 0.2546, 0.747, 0.0915], ["In", 0.5047, 0.9942, 0.0925], ["In", 0.7515, 0.2464, 0.0922], ["In", 0.5093, 0.4875, 0.0917], ["In", 0.7591, 0.7427, 0.0928], ["P", 0.1171, 0.3708, 0.0437], ["P", 0.3922, 0.1347, 0.0465], ["P", 0.1231, 0.8632, 0.0414], ["P", 0.3952, 0.6239, 0.0455], ["P", 0.6244, 0.356, 0.0401], ["P", 0.8851, 0.1294, 0.0467], ["P", 0.6308, 0.8613, 0.0453], ["P", 0.8875, 0.6256, 0.043], ["In", 0.9784, 0.2606, 0.9889], ["In", 0.2472, 0.0192, 0.0101], ["In", 0.0224, 0.7207, 0.9861], ["In", 0.2544, 0.5038, 0.0075], ["In", 0.5344, 0.1976, 0.9876], ["In", 0.7676, 0.9879, 0.0066], ["In", 0.5522, 0.7072, 0.9961], ["In", 0.7673, 0.4836, 0.0022], ["O", 0.3006, 0.2694, 0.8676], ["O", 0.8237, 0.4419, 0.6747], ["Ho", 0.4756, 0.9121, 0.7772], ["Ho", 0.2468, 0.5268, 0.5369], ["Ho", 0.0246, 0.7959, 0.6602], ["O", 0.9388, 0.1812, 0.5987], ["O", 0.3438, 0.4627, 0.5924], ["Ho", 0.9943, 0.565, 0.5857], ["O", 0.4272, 0.2316, 0.6123], ["Ho", 0.0096, 0.7798, 0.516], ["O", 0.7408, 0.5904, 0.827], ["O", 0.5148, 0.2863, 0.7195], ["O", 0.6193, 0.5939, 0.5027], ["Ho", 0.7424, 0.4705, 0.5447], ["O", 0.9614, 0.6368, 0.9318], ["O", 0.8624, 0.3834, 0.9628], ["O", 0.3207, 0.8696, 0.7422], ["O", 0.1819, 0.6376, 0.9696], ["Ho", 0.3967, 0.792, 0.6831], ["O", 0.3307, 0.6265, 0.7068], ["Ho", 0.5448, 0.8386, 0.8862], ["O", 0.6592, 0.086, 0.9665], ["Ho", 0.432, 0.2015, 0.7702], ["O", 0.8887, 0.8751, 0.7024], ["Ho", 0.8854, 0.7925, 0.9035], ["Ho", 0.4002, 0.4036, 0.9018], ["O", 0.2975, 0.3487, 0.7685], ["O", 0.8994, 0.4545, 0.7719], ["O", 0.8527, 0.1968, 0.6867], ["O", 0.5933, 0.0149, 0.8709], ["O", 0.2214, 0.8201, 0.6543], ["O", 0.3215, 0.7745, 0.8786], ["Ho", 0.6492, 0.6832, 0.778], ["O", 0.3083, 0.9731, 0.9521], ["O", 0.5127, 0.5329, 0.8767], ["O", 0.876, 0.9017, 0.964], ["O", 0.8149, 0.9673, 0.5904], ["Ho", 0.9594, 0.3265, 0.6448], ["O", 0.6104, 0.0689, 0.5792], ["Ho", 0.4487, 0.1347, 0.8679], ["Ho", 0.2308, 0.0185, 0.6516], ["Ho", 0.1438, 0.8094, 0.8521], ["O", 0.6183, 0.5321, 0.596], ["Ho", 0.261, 0.7926, 0.5846], ["O", 0.7455, 0.412, 0.8778], ["O", 0.9018, 0.1603, 0.9373], ["Ho", 0.9319, 0.8487, 0.7763], ["Ho", 0.7251, 0.9944, 0.5276], ["O", 0.1131, 0.1072, 0.8913], ["Ho", 0.4292, 0.4692, 0.728], ["O", 0.6348, 0.2579, 0.6444], ["O", 0.8134, 0.1776, 0.855], ["Ho", 0.5665, 0.9108, 0.6134], ["Ho", 0.2121, 0.2185, 0.9299], ["Ho", 0.4968, 0.4022, 0.6279], ["O", 0.6523, 0.0149, 0.6652], ["O", 0.3289, 0.3981, 0.6738], ["O", 0.9934, 0.6761, 0.7641], ["O", 0.8919, 0.6572, 0.636], ["O", 0.5975, 0.1031, 0.4926], ["Ho", 0.8054, 0.7772, 0.5864], ["O", 0.1743, 0.1979, 0.6449], ["O", 0.5753, 0.4824, 0.684], ["Ho", 0.6961, 0.3286, 0.7028], ["O", 0.8914, 0.4075, 0.5824], ["O", 0.0986, 0.8367, 0.9208], ["Ho", 0.2266, 0.5454, 0.6502], ["O", 0.1029, 0.1617, 0.4939], ["O", 0.3596, 0.4205, 0.4958], ["Ho", 0.899, 0.3252, 0.8961], ["O", 0.2805, 0.4164, 0.951], ["Ho", 0.7136, 0.5921, 0.6582], ["Ho", 0.496, 0.1371, 0.6719], ["Ho", 0.7092, 0.8586, 0.7044], ["O", 0.8445, 0.631, 0.546], ["Ho", 0.0273, 0.0091, 0.9391], ["Ho", 0.7155, 0.1135, 0.7975], ["Ho", 0.9599, 0.047, 0.7065], ["O", 0.5393, 0.2502, 0.8281], ["O", 0.4355, 0.7629, 0.6121], ["O", 0.6305, 0.8213, 0.5552], ["Ho", 0.9266, 0.5778, 0.8203], ["O", 0.3202, 0.1811, 0.5338], ["O", 0.2235, 0.6894, 0.806], ["Ho", 0.5064, 0.1932, 0.5466], ["O", 0.5421, 0.7976, 0.7278], ["Ho", 0.2087, 0.0104, 0.7628], ["Ho", 0.1875, 0.3655, 0.8268], ["Ho", 0.7616, 0.0701, 0.9067], ["Ho", 0.9402, 0.2804, 0.7592], ["O", 0.45, 0.2304, 0.9301], ["Ho", 0.9988, 0.0048, 0.5853], ["O", 0.0925, 0.6338, 0.6881], ["O", 0.0718, 0.3356, 0.931], ["O", 0.1237, 0.1282, 0.9812], ["O", 0.7439, 0.85, 0.7757], ["O", 0.0397, 0.3697, 0.7097], ["Ho", 0.7548, 0.1268, 0.6238], ["O", 0.8285, 0.8428, 0.5082], ["O", 0.3637, 0.6741, 0.5303], ["O", 0.1893, 0.8195, 0.5213], ["O", 0.9977, 0.8075, 0.585], ["O", 0.0941, 0.9493, 0.8135], ["O", 0.5674, 0.0651, 0.7591], ["Ho", 0.286, 0.7968, 0.9438], ["O", 0.8864, 0.0667, 0.7752], ["O", 0.3648, 0.0522, 0.8091], ["Ho", 0.6784, 0.5753, 0.898], ["O", 0.095, 0.142, 0.7358], ["O", 0.4723, 0.7697, 0.9441], ["Ho", 0.6553, 0.4055, 0.8177], ["O", 0.9662, 0.7545, 0.8428], ["O", 0.7038, 0.7625, 0.8965], ["O", 0.1008, 0.4313, 0.624], ["O", 0.9032, 0.9708, 0.8827], ["O", 0.5307, 0.5246, 0.7835], ["O", 0.7546, 0.654, 0.7205], ["O", 0.0674, 0.5896, 0.5149], ["O", 0.3274, 0.1247, 0.7158], ["O", 0.5132, 0.7721, 0.8224], ["Ho", 0.3791, 0.6365, 0.8371], ["O", 0.4181, 0.9736, 0.6516], ["Ho", 0.2213, 0.0184, 0.518], ["Ho", 0.9664, 0.2726, 0.5371], ["O", 0.678, 0.7758, 0.6411], ["O", 0.0446, 0.9833, 0.6507], ["Ho", 0.1172, 0.5113, 0.9177], ["O", 0.1473, 0.3568, 0.5393], ["O", 0.0266, 0.9684, 0.519], ["O", 0.2063, 0.9862, 0.5846], ["O", 0.7386, 0.2816, 0.7708], ["O", 0.6284, 0.3248, 0.5313], ["Ho", 0.5262, 0.669, 0.5611], ["Ho", 0.9381, 0.5509, 0.7152], ["O", 0.0898, 0.8879, 0.732], ["O", 0.8295, 0.1471, 0.5194], ["O", 0.024, 0.4644, 0.8607], ["O", 0.8638, 0.3863, 0.4957], ["Ho", 0.2518, 0.2934, 0.5945], ["O", 0.3767, 0.9294, 0.4935], ["O", 0.1753, 0.6341, 0.5921], ["Ho", 0.1811, 0.7233, 0.7412], ["Ho", 0.2057, 0.2771, 0.7064], ["Ho", 0.9928, 0.0903, 0.839], ["O", 0.6529, 0.5837, 0.967], ["O", 0.266, 0.5029, 0.8684], ["O", 0.0424, 0.2582, 0.8154]]}, "definitions": "The barrier for holes is the channel's valence edge less the insulator's, and that for electrons is the insulator's conduction edge less the channel's. By our own rule, the glass's valence edge passes over one filled level for every 20 anions, which in oxides usually puts it 0.2 to 0.7 eV under the highest, and with nitrogen can put it further. Its conduction edge passes over up to as many empty levels that are spread over fewer than ten atoms.", "run_times": ["r²SCAN and HSE06 on the channel's crystal in our DFT code (8 atoms): 28 s on 16 vCPUs (AMD EPYC).", "melt, quench and vibrations of the glass with PET-MAD, 6 runs (95 atoms): 888 to 1,069 s each on 4 vCPUs (Intel Xeon).", "r²SCAN relaxation of the glass in our DFT code, 6 runs (95 atoms): 86 to 418 s each on 16 vCPUs (AMD EPYC).", "levels of the glass in our DFT code, once with HSE06 and twice with dielectric-dependent PBE0, 6 runs (95 atoms): 182 to 625 s each on 16 vCPUs (AMD EPYC, Intel Xeon).", "melt and quench of the insulator on the channel with PET-MAD, 10 runs (235 atoms): 545 to 1,820 s each on 16 vCPUs (AMD EPYC, Intel Xeon).", "r²SCAN relaxation of the stack in our DFT code, 10 runs (235 atoms): 311 to 745 s each on 16 vCPUs (AMD EPYC, Intel Xeon)."]}